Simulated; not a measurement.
{"formula": "ScHf4Rh5", "space_group": "P4/mmm", "property": "Bader charges", "method": {"name": "r²SCAN, with Bader's analysis of the density", "program": "our DFT code", "known_error": "In our tests on over 100 crystals, our DFT code's and VASP's mean charges of an element differed by 0.01 e in the median, and by about 0.3 e at most, in perchlorates, where our DFT code's match a calculation with all the electrons."}, "notes": ["A Bader charge is not an oxidation state: in a salt it's usually smaller, and in an alloy it also counts how the atoms share the space.", "Our own script averages the atoms' charges, and gives any maximum of the density on a bond between two like atoms of a non-metal or metalloid to those atoms.", "Electrons between the atoms, as in an electride, count as an atom's unless the density has a maximum there.", "The values leave out spin–orbit coupling."], "values": {"mean_charges_e": {"Sc": 1.58, "Hf": 1.63, "Rh": -1.62}, "mean_basin_volumes_Å3": {"Sc": 10.4, "Hf": 13.2, "Rh": 21.6}}, "structure": {"cell": {"a": 3.232, "c": 16.405}, "sites": [["Sc", "1a", 0, 0, 0], ["Hf", "2g", 0, 0, 0.1987], ["Hf", "2g", 0, 0, 0.4], ["Rh", "1d", 0.5, 0.5, 0.5], ["Rh", "2h", 0.5, 0.5, 0.1025], ["Rh", "2h", 0.5, 0.5, 0.2993]], "relaxed_in": "r²SCAN", "starting_structure": "a calculated one from the Alexandria database"}, "ground_state": {"method": "r²SCAN", "program": "our DFT code", "energy_above_hull_meV_per_atom": 49, "magnetic_order": "none"}, "run_times": {"this_property": ["Our DFT code, r²SCAN single point with Bader charges (10 atoms, 484 k-points): 38 s on 4 vCPUs (AMD EPYC)."]}}